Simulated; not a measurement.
{"formula": "Zr3PtO", "space_group": "Cmcm", "property": "optical response and colour of a metal", "method": {"name": "r²SCAN", "program": "dft", "known_error": "In our tests on 21 metals, its reflectance near 633 nm missed the measured one by 4 percentage points in the median, but by 19 to 28 in copper, TiN and AuAl₂, and in an earlier test by 38 in VN."}, "notes": ["The spectrum is that of independent particles, without local fields or spin–orbit coupling. The free electrons' damping isn't calculated, but taken as 0.1 eV. The transitions between bands are smeared by 0.1 eV, and their lifetimes, which would smooth peaks and dips, are left out.", "A reflectance is a flat surface's at normal incidence, and the colour is that of its mirror reflection in daylight. They and ε are means over polarisations. The film is free-standing and has that mean ε, and the sunlight is AM1.5G. The sphere is far smaller than the wavelength, and a value for a range is a mean over photon energy.", "The lowest plasmon is taken as the first energy at which ε₁ rises through zero with an ε₂ under 2, or under 5 if that zero is sharp. The strongest peak of energy loss can lie far higher. Over 8 eV ε₁ often grazes zero, so the plasmon can be many eV wide, and another zero could have counted. Its energy hasn't been tested against measurement."], "values": {"unscreened_plasma_energy_of_free_electrons_eV": 3.23, "least_unscreened_plasma_energy_over_polarisations_eV": 2.82, "polarisation_of_plasmon_and_onset": "along a", "lowest_plasmon_eV": 14.7, "interband_onset_eV": null, "reflectance_percent": {"450 nm": 53, "550 nm": 57, "633 nm": 55, "650 nm": 56}, "permittivity_at_633_nm": {"ε1": 1.1, "ε2": 24}, "interband_ε2": {"0.5 eV": 60, "0.75 eV": 33, "1 eV": 35, "1.25 eV": 26, "1.5 eV": 28, "2 eV": 23, "3 eV": 12, "5 eV": 11}, "colour_CIELAB": {"L*": 80, "a*": -2, "b*": 3, "C*": 3}, "sunlight_absorbed_by_an_opaque_piece_percent": 43, "daylight_through_a_10_nm_film_percent": 20, "width_of_hyperbolic_range_eV": 0.0, "absorption_of_a_small_sphere_in_water_um2_per_um3": {"400 to 700 nm": 15, "700 to 1350 nm": 4.6}, "mean_interband_ε2_from_800_to_2500_nm": 33}, "structure": {"cell": {"a": 3.406, "b": 11.17, "c": 8.968}, "sites": [["Zr", "4c", 0, 0.0556, 0.25], ["Zr", "8f", 0, 0.3686, 0.0522], ["Pt", "4c", 0, 0.7567, 0.25], ["O", "4a", 0, 0, 0]], "relaxed_in": "r²SCAN", "starting_structure": "a calculated one from the Open Quantum Materials Database"}, "ground_state": {"method": "r²SCAN", "program": "dft", "energy_above_hull_meV_per_atom": 0, "magnetic_order": "none"}, "notes_on_the_results": {"notes": ["The free electrons' plasma energy is 3.23 eV (3.9 along a, 2.8 along b and 2.9 along c). The plasmon is given for light polarised along a, where the crystal conducts best. That polarisation's ε₁ first rises through zero at 0.74 eV, but with an ε₂ of 46 that is too damped to count as a plasmon. The lowest zero that is sharp, or has little loss, is the plasmon at 14.70 eV.", "Up to 8 eV, the mean ε₂ of the transitions between bands has a local peak of 12 at 4.6 eV. For light polarised along a, the ε₂ of the transitions between bands is already over 1 at 0.3 eV, the lowest energy that is looked at, so no onset is given. A clear window, in which it stays under 1 just above the plasmon, is looked for only where the plasmon lies under 5 eV.", "At 633 nm, by axis, ε is −3.5 + 27i along a, 1.8 + 23i along b and 5.2 + 20i along c. Depending on the polarisation, it reflects 61% along a, 55% along b and 50% along c, a contrast of 10 points by the unrounded values.", "Between 0.5 and 5 eV, a small sphere of it in water absorbs with its most prominent peak at 3.64 eV, where its cross-section for each volume is 43 μm² per μm³ and ε is −1.8 + 6.9i for the polarisation that absorbs most. The sphere's plasmon needs ε₁ near −3.5 and a small ε₂.", "From 1.64 eV to 2.36 eV, ε₁ is negative for one polarisation and positive for another, and that is the widest of several such stretches. But to count as hyperbolic it has to be larger in size than ε₂ in both, and no such range is 0.05 eV wide. Within that stretch it comes nearest at 2.10 eV, where ε is −5.2 + 25i along a, 0.65 + 24i along b and 4.5 + 21i along c."]}, "run_times": {"this_property": ["r²SCAN single point with independent-particle optics (10 atoms, 432 k-points, 216-point k-mesh for the optics, 153 bands, k·p interpolation between the k-points): 2.1 min on 4 vCPUs (AMD EPYC)."]}}